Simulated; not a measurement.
{"formula": "CaInPuCl6", "space_group": "P-31c", "property": "electric field gradients and quadrupole couplings", "method": {"name": "r²SCAN+U (U = 1 eV on Pu)", "program": "dft", "known_error": "In our tests on 74 crystals, none a known magnet or with a U, 83 quadrupole couplings lay typically 10% from the measured ones, but small ones can be far off, and in four salts with nearly degenerate d orbitals Fe's Mössbauer splittings were mostly 1.6 to 3 times too large."}, "notes": ["The gradients are for atoms at rest. Vzz is the tensor's principal value of largest size. A coupling is the size of eQVzz/h, for the isotope's tabulated quadrupole moment Q (Stone, IAEA, INDC(NDS)-0833, 2021).", "Spin–orbit coupling is left out, which can move the gradients at and beside In and Pu. In our tests it moved some heavy elements' by next to nothing, and Bi's in Bi₂Se₃ by over half.", "The remaining notes are on the crystal's structure and ground state.", "With spin–orbit coupling a gap in r²SCAN+U is usually too narrow, so it needn't be nearer the real one than the gap without.", "r²SCAN+U can choose the wrong magnetic order, or give one to a crystal that really has none."], "caution": "The crystal's structure or ground state is in some doubt; see the notes after the results.", "structure": {"cell": {"a": 7.205, "c": 13.233}, "sites": [["Ca", "2c", "1/3", "2/3", 0.25], ["In", "2b", 0, 0, 0], ["Pu", "2d", "2/3", "1/3", 0.25], ["Cl", "12i", 0.0001, 0.3682, 0.6358]], "relaxed_in": "r²SCAN+U (U = 1 eV on Pu)", "starting_structure": "a calculated one from the Alexandria database"}, "values": {"sites": {"Ca": {"Vzz_1e21_V_per_m2": 0.45, "asymmetry": 0.27, "isotope": "43Ca", "quadrupole_coupling_size_MHz": 0.447, "highest_NQR_line_MHz": 0.095}, "In": {"Vzz_1e21_V_per_m2": -0.192, "asymmetry": 0.43, "isotope": "115In", "quadrupole_coupling_size_MHz": 3.59, "highest_NQR_line_MHz": 0.589}, "Pu": {"Vzz_1e21_V_per_m2": null}, "Cl": {"Vzz_1e21_V_per_m2": -3.91, "asymmetry": 0.62, "isotope": "35Cl", "quadrupole_coupling_size_MHz": 7.73, "highest_NQR_line_MHz": 4.1}}}, "ground_state": {"method": "r²SCAN+U", "program": "dft", "energy_above_hull_meV_per_atom": 32, "magnetic_order": "ferromagnetic", "kind_of_order_is_decided_in_this_method": false}, "notes_on_the_results": {"notes": ["In 10²¹ V/m², Vzz comes out as +11.3 (asymmetry 0.26) at Pu. That isn't given as a value, since the f shell may be partly filled, and this calculation can't be relied on for which of its orbitals are filled.", "By Löwdin's projections, Cl's p orbital along the axis of Vzz holds 1.87 electrons, and the two across it 1.79 each on average. These counts move charge from anions to cations, so they compare only between sites with like neighbours, and to about 0.03 electron. In our tests an imbalance of under 0.2 electron followed the gradient poorly.", "The gradients are those of the magnetic state, whose order, uneven filling of the orbitals or slight distortion can give a site a gradient or an asymmetry that the structure's symmetry forbids. Where it makes a site's atoms differ, the largest is given. Vzz runs from −3.91 to −3.46 at Cl. An NQR line leaves out the hyperfine field of that order, which would split it.", "The remaining notes are on the crystal's structure and ground state.", "The ground state's moments on plutonium are the spins alone, without the orbital moments that spin–orbit coupling brings. The real moments on plutonium, and their order, may be quite different, or they may vanish.", "The magnetic order is undecided, since the lowest states are too close to rank with confidence. The spins lie 7.2 Å or more apart and hardly couple, so they would be paramagnetic at all but the lowest temperatures.", "An order of the f orbitals strains the crystal by up to 0.3% and shifts atoms by up to 0.02 Å, which is averaged out in the structure that is given.", "The electrons with a U may settle in several states, and this is the lowest that a search found in this cell."]}, "run_times": {"this_property": ["r²SCAN+U single point with electric field gradients (18 atoms, 60 k-points, spin-polarised): 54 s on 16 vCPUs (Intel Xeon).", "r²SCAN+U single point (18 atoms, 60 k-points, spin-polarised): 1.7 min on 16 vCPUs (Intel Xeon).", "Together these used 41 vCPU-minutes."]}}